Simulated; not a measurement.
{"series": "Gases splitting across Si–CH₃ in hydrogenated amorphous silicon carbide (SiC:H) with 42% H", "what_changes": "the gas", "about": "These values are gathered from the members' own records, and the series may have further members that aren't given here. A pair of members is compared in the methods that have both. The methods disagree on it if two put it in opposite orders, each by more than any stated margin, and it's otherwise too close to tell if one is within that margin. Signs are counted likewise. A percentage is null where the mean size is within the margin. Agreement between methods doesn't show that they're right.", "quantities": [{"quantity": "the lowest top over the free gas, in eV", "methods_and_checks": ["Plane-wave PAW DFT in VASP 6.6.1, at Γ, in periodic amorphous cells with no surface, which a learned potential quenched or annealed and DFT relaxed. The learned potential PET-MAD searched the bonds, and r²SCAN+rVV10 repeated a few. The other methods are single points at its structures. A molecule H–Y splits across a bond M–X, to give M–Y and X–H. It reacts, with no second one to help it, and energies have no zero-point term. A top is a path's highest saddle, and its barrier counts from the lowest minimum found before it, inside the film. A lowest value is among the few bonds that DFT repeated, and a typical one is a mean over about three near the potential's median. Energies over the free gas include the strain of making room in a cell of fixed volume, which a surface would spare, and which can outweigh the bonds' own energies in a dense film or for a large molecule. At a metal, Y usually ends among several cations, of which M is only one and needn't be the nearest, so a film's different bonds can give much the same products. In a silicate X may have no second Si, so that the reaction there cuts no bridge between two Si. These reactions missed our thin check against measurements: the lowest energies of reaction were about 1.1 eV (530%) too low, the measured ones lay between our lowest and typical ones, and one of three orders was wrong. In small molecules all four functionals put such tops about 0.2 eV (15%) under CCSD(T)'s, so their agreement doesn't bound the error. A typical value is also unsure by about 0.2 eV (11 to 27%), from the choice of bonds. In films with a metal, a harder search moved values by up to 0.4 eV (about half their size), and a large molecule's typical ones by far more."], "members": [{"member": "H₂", "r²SCAN+rVV10": 2.58, "r²SCAN": 2.68, "rev-vdW-DF2": 2.54, "PBE0-D3(BJ)": 2.6}, {"member": "NH₃", "r²SCAN+rVV10": 1.78, "r²SCAN": 2.08, "rev-vdW-DF2": 1.76, "PBE0-D3(BJ)": 1.78}, {"member": "H₂O", "r²SCAN+rVV10": 1.56, "r²SCAN": 1.77, "rev-vdW-DF2": 1.54, "PBE0-D3(BJ)": 1.71}, {"member": "CH₃OH", "r²SCAN+rVV10": 1.6, "r²SCAN": 2.04, "rev-vdW-DF2": 1.61, "PBE0-D3(BJ)": 1.65}, {"member": "HF", "r²SCAN+rVV10": 1.1, "r²SCAN": 1.26, "rev-vdW-DF2": 1.08, "PBE0-D3(BJ)": 1.26}, {"member": "H₂S", "r²SCAN+rVV10": 1.86, "r²SCAN": 2.23, "rev-vdW-DF2": 1.78, "PBE0-D3(BJ)": 1.83}, {"member": "HCl", "r²SCAN+rVV10": 0.9, "r²SCAN": 1.21, "rev-vdW-DF2": 0.86, "PBE0-D3(BJ)": 0.98}, {"member": "HBr", "note": "The path's stretches weren't all joined by saddles' own descents, so it may have a further hump.", "r²SCAN+rVV10": 0.75, "r²SCAN": 1.09, "rev-vdW-DF2": 0.77, "PBE0-D3(BJ)": 0.7}], "agreement": {"margin": 0.1, "all methods": {"on_each_member's_sign": {"agree": 8, "disagree": 0}, "on_each_pair's_order": {"agree": 22, "disagree": 0, "too_close_to_tell": 6}}, "r²SCAN against r²SCAN+rVV10": {"on_each_member's_sign": {"agree": 8, "disagree": 0}, "on_each_pair's_order": {"agree": 24, "disagree": 0, "too_close_to_tell": 4}, "mean_difference": 0.279, "mean_absolute_difference_as_percent_of_the_mean_size": 18.4, "mean_absolute_difference_in_changes_between_members_as_percent_of_their_mean_size": 19.5}, "rev-vdW-DF2 against r²SCAN+rVV10": {"on_each_member's_sign": {"agree": 8, "disagree": 0}, "on_each_pair's_order": {"agree": 25, "disagree": 0, "too_close_to_tell": 3}, "mean_difference": -0.0238, "mean_absolute_difference_as_percent_of_the_mean_size": 2.1, "mean_absolute_difference_in_changes_between_members_as_percent_of_their_mean_size": 5.1}, "PBE0-D3(BJ) against r²SCAN+rVV10": {"on_each_member's_sign": {"agree": 8, "disagree": 0}, "on_each_pair's_order": {"agree": 25, "disagree": 0, "too_close_to_tell": 3}, "mean_difference": 0.0475, "mean_absolute_difference_as_percent_of_the_mean_size": 4.5, "mean_absolute_difference_in_changes_between_members_as_percent_of_their_mean_size": 13.4}}}, {"quantity": "the barrier at the bond with the lowest top, in eV", "methods_and_checks": ["Plane-wave PAW DFT in VASP 6.6.1, at Γ, in periodic amorphous cells with no surface, which a learned potential quenched or annealed and DFT relaxed. The learned potential PET-MAD searched the bonds, and r²SCAN+rVV10 repeated a few. The other methods are single points at its structures. A molecule H–Y splits across a bond M–X, to give M–Y and X–H. It reacts, with no second one to help it, and energies have no zero-point term. A top is a path's highest saddle, and its barrier counts from the lowest minimum found before it, inside the film. A lowest value is among the few bonds that DFT repeated, and a typical one is a mean over about three near the potential's median. Energies over the free gas include the strain of making room in a cell of fixed volume, which a surface would spare, and which can outweigh the bonds' own energies in a dense film or for a large molecule. At a metal, Y usually ends among several cations, of which M is only one and needn't be the nearest, so a film's different bonds can give much the same products. In a silicate X may have no second Si, so that the reaction there cuts no bridge between two Si. These reactions missed our thin check against measurements: the lowest energies of reaction were about 1.1 eV (530%) too low, the measured ones lay between our lowest and typical ones, and one of three orders was wrong. In small molecules all four functionals put such tops about 0.2 eV (15%) under CCSD(T)'s, so their agreement doesn't bound the error. A typical value is also unsure by about 0.2 eV (11 to 27%), from the choice of bonds. In films with a metal, a harder search moved values by up to 0.4 eV (about half their size), and a large molecule's typical ones by far more."], "members": [{"member": "H₂", "r²SCAN+rVV10": 2.61, "r²SCAN": 2.62, "rev-vdW-DF2": 2.56, "PBE0-D3(BJ)": 2.68}, {"member": "NH₃", "r²SCAN+rVV10": 1.98, "r²SCAN": 2.03, "rev-vdW-DF2": 1.87, "PBE0-D3(BJ)": 2.01}, {"member": "H₂O", "r²SCAN+rVV10": 1.84, "r²SCAN": 1.86, "rev-vdW-DF2": 1.71, "PBE0-D3(BJ)": 1.94}, {"member": "CH₃OH", "r²SCAN+rVV10": 1.5, "r²SCAN": 1.51, "rev-vdW-DF2": 1.39, "PBE0-D3(BJ)": 1.59}, {"member": "HF", "r²SCAN+rVV10": 1.6, "r²SCAN": 1.59, "rev-vdW-DF2": 1.5, "PBE0-D3(BJ)": 1.64}, {"member": "H₂S", "r²SCAN+rVV10": 1.92, "r²SCAN": 1.94, "rev-vdW-DF2": 1.78, "PBE0-D3(BJ)": 1.98}, {"member": "HCl", "r²SCAN+rVV10": 1.08, "r²SCAN": 1.11, "rev-vdW-DF2": 0.98, "PBE0-D3(BJ)": 1.17}, {"member": "HBr", "note": "The path's stretches weren't all joined by saddles' own descents, so it may have a further hump.", "r²SCAN+rVV10": 0.76, "r²SCAN": 0.77, "rev-vdW-DF2": 0.73, "PBE0-D3(BJ)": 0.82}], "agreement": {"margin": 0.1, "all methods": {"on_each_member's_sign": {"agree": 8, "disagree": 0}, "on_each_pair's_order": {"agree": 24, "disagree": 0, "too_close_to_tell": 4}}, "r²SCAN against r²SCAN+rVV10": {"on_each_member's_sign": {"agree": 8, "disagree": 0}, "on_each_pair's_order": {"agree": 25, "disagree": 0, "too_close_to_tell": 3}, "mean_difference": 0.0175, "mean_absolute_difference_as_percent_of_the_mean_size": 1.2, "mean_absolute_difference_in_changes_between_members_as_percent_of_their_mean_size": 3.0}, "rev-vdW-DF2 against r²SCAN+rVV10": {"on_each_member's_sign": {"agree": 8, "disagree": 0}, "on_each_pair's_order": {"agree": 25, "disagree": 0, "too_close_to_tell": 3}, "mean_difference": -0.0963, "mean_absolute_difference_as_percent_of_the_mean_size": 5.8, "mean_absolute_difference_in_changes_between_members_as_percent_of_their_mean_size": 6.4}, "PBE0-D3(BJ) against r²SCAN+rVV10": {"on_each_member's_sign": {"agree": 8, "disagree": 0}, "on_each_pair's_order": {"agree": 24, "disagree": 0, "too_close_to_tell": 4}, "mean_difference": 0.0675, "mean_absolute_difference_as_percent_of_the_mean_size": 4.1, "mean_absolute_difference_in_changes_between_members_as_percent_of_their_mean_size": 4.4}}}, {"quantity": "the lowest energy of reaction, in eV", "methods_and_checks": ["Plane-wave PAW DFT in VASP 6.6.1, at Γ, in periodic amorphous cells with no surface, which a learned potential quenched or annealed and DFT relaxed. The learned potential PET-MAD searched the bonds, and r²SCAN+rVV10 repeated a few. The other methods are single points at its structures. A molecule H–Y splits across a bond M–X, to give M–Y and X–H. It reacts, with no second one to help it, and energies have no zero-point term. A top is a path's highest saddle, and its barrier counts from the lowest minimum found before it, inside the film. A lowest value is among the few bonds that DFT repeated, and a typical one is a mean over about three near the potential's median. Energies over the free gas include the strain of making room in a cell of fixed volume, which a surface would spare, and which can outweigh the bonds' own energies in a dense film or for a large molecule. At a metal, Y usually ends among several cations, of which M is only one and needn't be the nearest, so a film's different bonds can give much the same products. In a silicate X may have no second Si, so that the reaction there cuts no bridge between two Si. These reactions missed our thin check against measurements: the lowest energies of reaction were about 1.1 eV (530%) too low, the measured ones lay between our lowest and typical ones, and one of three orders was wrong. In small molecules all four functionals put such tops about 0.2 eV (15%) under CCSD(T)'s, so their agreement doesn't bound the error. A typical value is also unsure by about 0.2 eV (11 to 27%), from the choice of bonds. In films with a metal, a harder search moved values by up to 0.4 eV (about half their size), and a large molecule's typical ones by far more."], "members": [{"member": "H₂", "r²SCAN+rVV10": -0.5, "r²SCAN": -0.69, "rev-vdW-DF2": -0.51, "PBE0-D3(BJ)": -0.47}, {"member": "NH₃", "r²SCAN+rVV10": -0.84, "r²SCAN": -0.88, "rev-vdW-DF2": -0.77, "PBE0-D3(BJ)": -0.75}, {"member": "H₂O", "r²SCAN+rVV10": -1.37, "r²SCAN": -1.47, "rev-vdW-DF2": -1.29, "PBE0-D3(BJ)": -1.19}, {"member": "CH₃OH", "r²SCAN+rVV10": -1.48, "r²SCAN": -1.39, "rev-vdW-DF2": -1.39, "PBE0-D3(BJ)": -1.35}, {"member": "HF", "r²SCAN+rVV10": -1.87, "r²SCAN": -2.02, "rev-vdW-DF2": -1.72, "PBE0-D3(BJ)": -1.68}, {"member": "H₂S", "r²SCAN+rVV10": -0.96, "r²SCAN": -0.92, "rev-vdW-DF2": -0.94, "PBE0-D3(BJ)": -1.01}, {"member": "HCl", "r²SCAN+rVV10": -1.36, "r²SCAN": -1.37, "rev-vdW-DF2": -1.31, "PBE0-D3(BJ)": -1.32}, {"member": "HBr", "r²SCAN+rVV10": -1.34, "r²SCAN": -1.3, "rev-vdW-DF2": -1.31, "PBE0-D3(BJ)": -1.37}], "agreement": {"margin": 0.1, "all methods": {"on_each_member's_sign": {"agree": 8, "disagree": 0}, "on_each_pair's_order": {"agree": 21, "disagree": 1, "too_close_to_tell": 6}}, "r²SCAN against r²SCAN+rVV10": {"on_each_member's_sign": {"agree": 8, "disagree": 0}, "on_each_pair's_order": {"agree": 21, "disagree": 0, "too_close_to_tell": 7}, "mean_difference": -0.04, "mean_absolute_difference_as_percent_of_the_mean_size": 6.8, "mean_absolute_difference_in_changes_between_members_as_percent_of_their_mean_size": 23.9}, "rev-vdW-DF2 against r²SCAN+rVV10": {"on_each_member's_sign": {"agree": 8, "disagree": 0}, "on_each_pair's_order": {"agree": 22, "disagree": 0, "too_close_to_tell": 6}, "mean_difference": 0.06, "mean_absolute_difference_as_percent_of_the_mean_size": 5.1, "mean_absolute_difference_in_changes_between_members_as_percent_of_their_mean_size": 11.7}, "PBE0-D3(BJ) against r²SCAN+rVV10": {"on_each_member's_sign": {"agree": 8, "disagree": 0}, "on_each_pair's_order": {"agree": 23, "disagree": 0, "too_close_to_tell": 5}, "mean_difference": 0.0725, "mean_absolute_difference_as_percent_of_the_mean_size": 7.6, "mean_absolute_difference_in_changes_between_members_as_percent_of_their_mean_size": 21.9}}}, {"quantity": "a typical top over the free gas, in eV", "methods_and_checks": ["Plane-wave PAW DFT in VASP 6.6.1, at Γ, in periodic amorphous cells with no surface, which a learned potential quenched or annealed and DFT relaxed. The learned potential PET-MAD searched the bonds, and r²SCAN+rVV10 repeated a few. The other methods are single points at its structures. A molecule H–Y splits across a bond M–X, to give M–Y and X–H. It reacts, with no second one to help it, and energies have no zero-point term. A top is a path's highest saddle, and its barrier counts from the lowest minimum found before it, inside the film. A lowest value is among the few bonds that DFT repeated, and a typical one is a mean over about three near the potential's median. Energies over the free gas include the strain of making room in a cell of fixed volume, which a surface would spare, and which can outweigh the bonds' own energies in a dense film or for a large molecule. At a metal, Y usually ends among several cations, of which M is only one and needn't be the nearest, so a film's different bonds can give much the same products. In a silicate X may have no second Si, so that the reaction there cuts no bridge between two Si. These reactions missed our thin check against measurements: the lowest energies of reaction were about 1.1 eV (530%) too low, the measured ones lay between our lowest and typical ones, and one of three orders was wrong. In small molecules all four functionals put such tops about 0.2 eV (15%) under CCSD(T)'s, so their agreement doesn't bound the error. A typical value is also unsure by about 0.2 eV (11 to 27%), from the choice of bonds. In films with a metal, a harder search moved values by up to 0.4 eV (about half their size), and a large molecule's typical ones by far more."], "members": [{"member": "H₂", "note": "It's over 3 bonds.", "r²SCAN+rVV10": 2.92, "r²SCAN": 3.03, "rev-vdW-DF2": 2.89, "PBE0-D3(BJ)": 2.89}, {"member": "NH₃", "note": "It's over 3 bonds.", "r²SCAN+rVV10": 2.59, "r²SCAN": 2.86, "rev-vdW-DF2": 2.55, "PBE0-D3(BJ)": 2.62}, {"member": "H₂O", "note": "It's over 3 bonds.", "r²SCAN+rVV10": 2.16, "r²SCAN": 2.38, "rev-vdW-DF2": 2.17, "PBE0-D3(BJ)": 2.27}, {"member": "CH₃OH", "note": "It's over 3 bonds.", "r²SCAN+rVV10": 2.57, "r²SCAN": 3.0, "rev-vdW-DF2": 2.57, "PBE0-D3(BJ)": 2.64}, {"member": "HF", "note": "It's over 3 bonds.", "r²SCAN+rVV10": 1.58, "r²SCAN": 1.75, "rev-vdW-DF2": 1.55, "PBE0-D3(BJ)": 1.78}, {"member": "H₂S", "note": "It's over 3 bonds.", "r²SCAN+rVV10": 2.4, "r²SCAN": 2.78, "rev-vdW-DF2": 2.29, "PBE0-D3(BJ)": 2.32}, {"member": "HCl", "note": "It's over 3 bonds. A doubt at one of them: The path's stretches weren't all joined by saddles' own descents, so it may have a further hump.", "r²SCAN+rVV10": 1.37, "r²SCAN": 1.68, "rev-vdW-DF2": 1.35, "PBE0-D3(BJ)": 1.33}, {"member": "HBr", "note": "It's over 3 bonds.", "r²SCAN+rVV10": 1.53, "r²SCAN": 1.89, "rev-vdW-DF2": 1.48, "PBE0-D3(BJ)": 1.43}], "agreement": {"margin": 0.1, "all methods": {"on_each_member's_sign": {"agree": 8, "disagree": 0}, "on_each_pair's_order": {"agree": 21, "disagree": 1, "too_close_to_tell": 6}}, "r²SCAN against r²SCAN+rVV10": {"on_each_member's_sign": {"agree": 8, "disagree": 0}, "on_each_pair's_order": {"agree": 23, "disagree": 0, "too_close_to_tell": 5}, "mean_difference": 0.281, "mean_absolute_difference_as_percent_of_the_mean_size": 13.1, "mean_absolute_difference_in_changes_between_members_as_percent_of_their_mean_size": 19.4}, "rev-vdW-DF2 against r²SCAN+rVV10": {"on_each_member's_sign": {"agree": 8, "disagree": 0}, "on_each_pair's_order": {"agree": 26, "disagree": 0, "too_close_to_tell": 2}, "mean_difference": -0.0338, "mean_absolute_difference_as_percent_of_the_mean_size": 1.7, "mean_absolute_difference_in_changes_between_members_as_percent_of_their_mean_size": 5.9}, "PBE0-D3(BJ) against r²SCAN+rVV10": {"on_each_member's_sign": {"agree": 8, "disagree": 0}, "on_each_pair's_order": {"agree": 24, "disagree": 0, "too_close_to_tell": 4}, "mean_difference": 0.02, "mean_absolute_difference_as_percent_of_the_mean_size": 3.9, "mean_absolute_difference_in_changes_between_members_as_percent_of_their_mean_size": 17.8}}}, {"quantity": "a typical barrier, in eV", "methods_and_checks": ["Plane-wave PAW DFT in VASP 6.6.1, at Γ, in periodic amorphous cells with no surface, which a learned potential quenched or annealed and DFT relaxed. The learned potential PET-MAD searched the bonds, and r²SCAN+rVV10 repeated a few. The other methods are single points at its structures. A molecule H–Y splits across a bond M–X, to give M–Y and X–H. It reacts, with no second one to help it, and energies have no zero-point term. A top is a path's highest saddle, and its barrier counts from the lowest minimum found before it, inside the film. A lowest value is among the few bonds that DFT repeated, and a typical one is a mean over about three near the potential's median. Energies over the free gas include the strain of making room in a cell of fixed volume, which a surface would spare, and which can outweigh the bonds' own energies in a dense film or for a large molecule. At a metal, Y usually ends among several cations, of which M is only one and needn't be the nearest, so a film's different bonds can give much the same products. In a silicate X may have no second Si, so that the reaction there cuts no bridge between two Si. These reactions missed our thin check against measurements: the lowest energies of reaction were about 1.1 eV (530%) too low, the measured ones lay between our lowest and typical ones, and one of three orders was wrong. In small molecules all four functionals put such tops about 0.2 eV (15%) under CCSD(T)'s, so their agreement doesn't bound the error. A typical value is also unsure by about 0.2 eV (11 to 27%), from the choice of bonds. In films with a metal, a harder search moved values by up to 0.4 eV (about half their size), and a large molecule's typical ones by far more."], "members": [{"member": "H₂", "note": "It's over 3 bonds.", "r²SCAN+rVV10": 2.83, "r²SCAN": 2.84, "rev-vdW-DF2": 2.77, "PBE0-D3(BJ)": 2.86}, {"member": "NH₃", "note": "It's over 3 bonds.", "r²SCAN+rVV10": 2.58, "r²SCAN": 2.6, "rev-vdW-DF2": 2.44, "PBE0-D3(BJ)": 2.62}, {"member": "H₂O", "note": "It's over 3 bonds.", "r²SCAN+rVV10": 2.39, "r²SCAN": 2.41, "rev-vdW-DF2": 2.3, "PBE0-D3(BJ)": 2.46}, {"member": "CH₃OH", "note": "It's over 3 bonds.", "r²SCAN+rVV10": 2.25, "r²SCAN": 2.26, "rev-vdW-DF2": 2.08, "PBE0-D3(BJ)": 2.36}, {"member": "HF", "note": "It's over 3 bonds.", "r²SCAN+rVV10": 1.7, "r²SCAN": 1.71, "rev-vdW-DF2": 1.53, "PBE0-D3(BJ)": 1.79}, {"member": "H₂S", "note": "It's over 3 bonds.", "r²SCAN+rVV10": 1.97, "r²SCAN": 1.99, "rev-vdW-DF2": 1.81, "PBE0-D3(BJ)": 2.07}, {"member": "HCl", "note": "It's over 3 bonds. A doubt at one of them: The path's stretches weren't all joined by saddles' own descents, so it may have a further hump.", "r²SCAN+rVV10": 1.22, "r²SCAN": 1.24, "rev-vdW-DF2": 1.16, "PBE0-D3(BJ)": 1.24}, {"member": "HBr", "note": "It's over 3 bonds.", "r²SCAN+rVV10": 1.42, "r²SCAN": 1.44, "rev-vdW-DF2": 1.34, "PBE0-D3(BJ)": 1.43}], "agreement": {"margin": 0.1, "all methods": {"on_each_member's_sign": {"agree": 8, "disagree": 0}, "on_each_pair's_order": {"agree": 27, "disagree": 0, "too_close_to_tell": 1}}, "r²SCAN against r²SCAN+rVV10": {"on_each_member's_sign": {"agree": 8, "disagree": 0}, "on_each_pair's_order": {"agree": 28, "disagree": 0}, "mean_difference": 0.0162, "mean_absolute_difference_as_percent_of_the_mean_size": 0.8, "mean_absolute_difference_in_changes_between_members_as_percent_of_their_mean_size": 0.8}, "rev-vdW-DF2 against r²SCAN+rVV10": {"on_each_member's_sign": {"agree": 8, "disagree": 0}, "on_each_pair's_order": {"agree": 28, "disagree": 0}, "mean_difference": -0.116, "mean_absolute_difference_as_percent_of_the_mean_size": 5.7, "mean_absolute_difference_in_changes_between_members_as_percent_of_their_mean_size": 8.3}, "PBE0-D3(BJ) against r²SCAN+rVV10": {"on_each_member's_sign": {"agree": 8, "disagree": 0}, "on_each_pair's_order": {"agree": 27, "disagree": 0, "too_close_to_tell": 1}, "mean_difference": 0.0587, "mean_absolute_difference_as_percent_of_the_mean_size": 2.9, "mean_absolute_difference_in_changes_between_members_as_percent_of_their_mean_size": 6.7}}}, {"quantity": "a typical energy of reaction, in eV", "methods_and_checks": ["Plane-wave PAW DFT in VASP 6.6.1, at Γ, in periodic amorphous cells with no surface, which a learned potential quenched or annealed and DFT relaxed. The learned potential PET-MAD searched the bonds, and r²SCAN+rVV10 repeated a few. The other methods are single points at its structures. A molecule H–Y splits across a bond M–X, to give M–Y and X–H. It reacts, with no second one to help it, and energies have no zero-point term. A top is a path's highest saddle, and its barrier counts from the lowest minimum found before it, inside the film. A lowest value is among the few bonds that DFT repeated, and a typical one is a mean over about three near the potential's median. Energies over the free gas include the strain of making room in a cell of fixed volume, which a surface would spare, and which can outweigh the bonds' own energies in a dense film or for a large molecule. At a metal, Y usually ends among several cations, of which M is only one and needn't be the nearest, so a film's different bonds can give much the same products. In a silicate X may have no second Si, so that the reaction there cuts no bridge between two Si. These reactions missed our thin check against measurements: the lowest energies of reaction were about 1.1 eV (530%) too low, the measured ones lay between our lowest and typical ones, and one of three orders was wrong. In small molecules all four functionals put such tops about 0.2 eV (15%) under CCSD(T)'s, so their agreement doesn't bound the error. A typical value is also unsure by about 0.2 eV (11 to 27%), from the choice of bonds. In films with a metal, a harder search moved values by up to 0.4 eV (about half their size), and a large molecule's typical ones by far more."], "members": [{"member": "H₂", "note": "It's over 3 bonds.", "r²SCAN+rVV10": -0.19, "r²SCAN": -0.4, "rev-vdW-DF2": -0.18, "PBE0-D3(BJ)": -0.2}, {"member": "NH₃", "note": "It's over 3 bonds.", "r²SCAN+rVV10": -0.75, "r²SCAN": -0.79, "rev-vdW-DF2": -0.68, "PBE0-D3(BJ)": -0.67}, {"member": "H₂O", "note": "It's over 3 bonds.", "r²SCAN+rVV10": -1.3, "r²SCAN": -1.4, "rev-vdW-DF2": -1.19, "PBE0-D3(BJ)": -1.14}, {"member": "CH₃OH", "note": "It's over 3 bonds.", "r²SCAN+rVV10": -1.27, "r²SCAN": -1.18, "rev-vdW-DF2": -1.16, "PBE0-D3(BJ)": -1.16}, {"member": "HF", "note": "It's over 3 bonds.", "r²SCAN+rVV10": -1.7, "r²SCAN": -1.86, "rev-vdW-DF2": -1.57, "PBE0-D3(BJ)": -1.48}, {"member": "H₂S", "note": "It's over 3 bonds.", "r²SCAN+rVV10": -0.87, "r²SCAN": -0.82, "rev-vdW-DF2": -0.86, "PBE0-D3(BJ)": -0.92}, {"member": "HCl", "note": "It's over 3 bonds.", "r²SCAN+rVV10": -1.29, "r²SCAN": -1.3, "rev-vdW-DF2": -1.25, "PBE0-D3(BJ)": -1.25}, {"member": "HBr", "note": "It's over 3 bonds.", "r²SCAN+rVV10": -1.24, "r²SCAN": -1.19, "rev-vdW-DF2": -1.22, "PBE0-D3(BJ)": -1.28}], "agreement": {"margin": 0.1, "all methods": {"on_each_member's_sign": {"agree": 8, "disagree": 0}, "on_each_pair's_order": {"agree": 21, "disagree": 1, "too_close_to_tell": 6}}, "r²SCAN against r²SCAN+rVV10": {"on_each_member's_sign": {"agree": 8, "disagree": 0}, "on_each_pair's_order": {"agree": 21, "disagree": 0, "too_close_to_tell": 7}, "mean_difference": -0.0412, "mean_absolute_difference_as_percent_of_the_mean_size": 8.2, "mean_absolute_difference_in_changes_between_members_as_percent_of_their_mean_size": 24.8}, "rev-vdW-DF2 against r²SCAN+rVV10": {"on_each_member's_sign": {"agree": 8, "disagree": 0}, "on_each_pair's_order": {"agree": 22, "disagree": 0, "too_close_to_tell": 6}, "mean_difference": 0.0625, "mean_absolute_difference_as_percent_of_the_mean_size": 5.8, "mean_absolute_difference_in_changes_between_members_as_percent_of_their_mean_size": 11.2}, "PBE0-D3(BJ) against r²SCAN+rVV10": {"on_each_member's_sign": {"agree": 8, "disagree": 0}, "on_each_pair's_order": {"agree": 22, "disagree": 0, "too_close_to_tell": 6}, "mean_difference": 0.0638, "mean_absolute_difference_as_percent_of_the_mean_size": 8.2, "mean_absolute_difference_in_changes_between_members_as_percent_of_their_mean_size": 22.5}}}]}